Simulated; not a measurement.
{"formula": "NaZnAsO4", "space_group": "P6_3", "property": "band gap", "method": {"name": "HSE06, without phonons or spin–orbit coupling, but for the values that name the coupling", "program": "dft", "known_error": "In our tests on crystals other than halides to which it gave 4 to 6 eV, HSE06 missed 14 measured band gaps by 0.4 eV on average, nearly always too narrow, and 28 edges of absorption by as much, either way."}, "structure": {"cell": {"a": 8.976, "c": 8.203}, "sites": [["Na", "2a", 0, 0, 0], ["Na", "2b", "1/3", "2/3", 0.0116], ["Na", "2b", "1/3", "2/3", 0.4271], ["Zn", "6c", 0.0154, 0.3392, 0.3058], ["As", "6c", 0.028, 0.3417, 0.6993], ["O", "6c", 0.0969, 0.8749, 0.2059], ["O", "6c", 0.0996, 0.5703, 0.2213], ["O", "6c", 0.1317, 0.3957, 0.5188], ["O", "6c", 0.1836, 0.412, 0.844]], "relaxed_in": "r²SCAN", "starting_structure": "a calculated one from the Materials Project"}, "values": {"band_gap_eV": 4.96, "gap_type": "direct", "valence_top_at": "Γ", "conduction_bottom_at": "Γ", "least_direct_gap_eV": 4.96, "band_gap_with_spin_orbit_eV": 4.96}, "ground_state": {"method": "r²SCAN", "program": "dft", "energy_above_hull_meV_per_atom": 0, "band_gap_eV": 3.66, "magnetic_order": "none"}, "notes_on_the_results": {"notes": ["Spin–orbit coupling doesn't change the gap in r²SCAN on this structure, and so is taken not to change HSE06's."]}, "run_times": {"this_property": ["HSE06 single point with band energies (42 atoms, 3×3×3 k-mesh, bands at 4 k-points): 91 s on 32 vCPUs (Intel Xeon).", "r²SCAN+SOC single point with band energies (42 atoms, 3×3×3 k-mesh, with a search for the band edges over many further k-points): 3.8 min on 16 vCPUs (Intel Xeon).", "Together these used 1.8 vCPU-hours.", "Of these, the runs added for a study of the band edges with spin–orbit coupling (methods run: r²SCAN+SOC) used 60 vCPU-minutes.", "A calculation may also rest on runs that weren't added for it."]}}